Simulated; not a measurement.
{"formula": "KNiCl3", "space_group": "P6_3cm", "property": "magnetic ground state among collinear orders", "method": {"name": "r²SCAN+U (U = 2.4 eV on Ni)", "program": "dft", "known_error": "On oxides and halides with a U in our tests, it told rightly whether a magnet has a net moment or is an antiferromagnet in 158 of 184, missed measured ordered moments by 0.3 μB on average, and gave an order to 10 of 11 that really have none. Its competing phases and elements may have used one too. Put on one zero, their energies agreed within 0.13 meV per atom in nine of ten, but about one magnetic run in fifty ended in another state."}, "notes": ["The moments are spins alone, and a site's is that within a sphere whose radius is about 0.4 of its atom's shortest bond.", "A label such as Ni1 counts that element's sites, in the structure's order.", "In our tests on five chlorides and bromides, the gap in r²SCAN with a U was up to 1.5 eV too narrow."], "caution": "Some of these results are doubtful; see the notes after them.", "structure": {"cell": {"a": 11.813, "c": 5.988}, "sites": [["K", "6c", 0.3355, 0, 0], ["Ni", "2a", 0, 0, 0.1587], ["Ni", "4b", "1/3", "2/3", 0.3157], ["Cl", "6c", 0.1604, 0, 0.4058], ["Cl", "12d", 0.1737, 0.5056, 0.5677]], "relaxed_in": "r²SCAN+U (U = 2.4 eV on Ni)", "starting_structure": "a measured one from the Crystallography Open Database"}, "values": {"magnetic_order": "antiferromagnetic", "kind_of_order_is_decided_in_this_method": true, "net_moment_μB_per_formula_unit": 0.0, "site_moments_μB": {"Ni1": [1.67, -1.67], "Ni2": [1.67, -1.67]}, "list_of_orders": [{"order": "the ground state's order (spins opposed in all of the Ni1–Ni1 pairs at 2.99 Å, all of the Ni2–Ni2 pairs at 2.99 Å, all at 6.82 Å and half of the Ni1–Ni2 pairs at 6.88 Å)", "energy_meV_per_magnetic_atom": -3.8}, {"order": "spins opposed in all of the Ni1–Ni1 pairs at 2.99 Å, all of the Ni2–Ni2 pairs at 2.99 Å, 2/3 at 6.82 Å and 2/3 of the Ni1–Ni2 pairs at 6.88 Å", "energy_meV_per_magnetic_atom": -3.6}, {"order": "spins opposed in all of the Ni1–Ni1 pairs at 2.99 Å, all of the Ni2–Ni2 pairs at 2.99 Å, 2/3 at 6.82 Å and 1/3 of the Ni1–Ni2 pairs at 6.88 Å", "energy_meV_per_magnetic_atom": -3.6}, {"order": "parallel spins", "energy_meV_per_magnetic_atom": 0}]}, "measured": ["The measured magnetic order is antiferromagnetic, in a hexagonal phase that differs little from this one, by magnetisation and electron spin resonance (quoted by Collins and Petrenko, arXiv:cond-mat/9706153, 1997).", "A real order can be non-collinear, or repeat over a longer distance than any of the few arrangements that are calculated."], "ground_state": {"method": "r²SCAN+U", "program": "dft", "energy_above_hull_meV_per_atom": 0}, "notes_on_the_results": {"notes": ["By their coarse meshes of k-points, the list's energies can be several meV off.", "Spins are opposed in all of the Ni1–Ni1 pairs at 2.99 Å and in all of the Ni2–Ni2 pairs at 2.99 Å.", "This is the lowest state found from 20 collinear starts. The list's distances and energies, per Ni, are from rougher runs with fewer k-points, on the structure relaxed from parallel spins. With the full k-points, and relaxed only where that promised a gain, this state lies 3.8 meV per Ni below parallel spins. Relaxing this order promised next to no gain, so its structure is the one to which the parallel start relaxed. In rougher runs, whose k-points may differ, another magnetic order has nearly the lowest one's energy, and a gap in r²SCAN+U that is about 0.3 eV narrower. The list leaves out further states, from −3.2 up."]}}